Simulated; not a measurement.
{"formula": "RhZnGe", "space_group": "I4/mmm", "property": "electric field gradients and quadrupole couplings", "method": {"name": "r²SCAN", "program": "dft", "known_error": "In our tests on 74 crystals, none a known magnet or with a U, 83 quadrupole couplings lay typically 10% from the measured ones, but small ones can be far off, and in four salts with nearly degenerate d orbitals Fe's Mössbauer splittings were mostly 1.6 to 3 times too large."}, "notes": ["The gradients are for atoms at rest. Vzz is the tensor's principal value of largest size. A coupling is the size of eQVzz/h, for the isotope's tabulated quadrupole moment Q (Stone, IAEA, INDC(NDS)-0833, 2021).", "The gradients are those of the magnetic state, whose order, uneven filling of the orbitals or slight distortion can give a site a gradient or an asymmetry that the structure's symmetry forbids. Where it makes a site's atoms differ, the largest is given. An NQR line leaves out the hyperfine field of that order, which would split it."], "caution": "Some of these results are doubtful; see the notes after them.", "structure": {"cell": {"a": 2.989, "c": 20.048}, "sites": [["Rh", "4e", 0, 0, 0.1288], ["Zn", "4e", 0, 0, 0.2889], ["Ge", "4e", 0, 0, 0.4389]], "relaxed_in": "r²SCAN", "starting_structure": "a calculated one from the Alexandria database"}, "values": {"sites": {"Rh": {"Vzz_1e21_V_per_m2": -3.9, "asymmetry": 0.0}, "Zn": {"Vzz_1e21_V_per_m2": 0.36, "asymmetry": 0.0, "Vzz_axis": "along c", "isotope": "67Zn", "quadrupole_coupling_size_MHz": 1.07, "highest_NQR_line_MHz": 0.321}, "Ge": {"Vzz_1e21_V_per_m2": -5.94, "asymmetry": 0.0, "isotope": "73Ge", "quadrupole_coupling_size_MHz": 28.1, "highest_NQR_line_MHz": 4.69}}}, "ground_state": {"method": "r²SCAN", "program": "dft", "energy_above_hull_meV_per_atom": 83, "magnetic_order": "antiferromagnetic", "kind_of_order_is_decided_in_this_method": false}, "notes_on_the_results": {"notes": ["At Rh and Ge, a coarser mesh of k-points may change the gradient by up to a quarter, or by 0.04 × 10²¹ V/m² where it is small.", "The remaining notes are on the crystal's structure and ground state.", "The magnetic order is undecided, since the lowest states are too close to rank with confidence. Only some starts reach its moments, and DFT often gives such a metal moments that the real one lacks, so this one's may not be real."]}, "run_times": {"this_property": ["r²SCAN single point with electric field gradients, 2 runs (12 atoms, spin-polarised): 23 s (576 k-points) and 35 s (1,024 k-points) on 16 vCPUs (Intel Xeon)."]}}